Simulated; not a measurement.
{"formula": "Cr(BF4)2", "space_group": "C2/m", "property": "altermagnetism and spin splitting", "method": {"name": "r²SCAN+U+rVV10 (U = 1 eV on Cr)", "program": "dft", "known_error": "Its classing of a given order agreed with a second analysis for all 137 antiferromagnets in our tests, so it is as sure as the calculated order and structure."}, "notes": ["These values belong to the calculated collinear order, which may well not be the real one, and another order would have others.", "The remaining notes are on the crystal's structure and ground state.", "In our tests on five chlorides and bromides, the gap in r²SCAN with a U was up to 1.5 eV too narrow. We have tested no fluoride, whose gap may be several eV too narrow.", "r²SCAN+U+rVV10 can choose the wrong magnetic order, or give one to a crystal that really has none."], "caution": "The crystal's structure or ground state is in some doubt; see the notes after the results.", "structure": {"cell": {"a": 9.531, "b": 5.623, "c": 4.85, "beta": 106.05}, "sites": [["Cr", "2a", 0, 0, 0], ["B", "4i", 0.1995, 0, 0.6711], ["F", "4i", 0.1605, 0, 0.3599], ["F", "4i", 0.3466, 0, 0.77], ["F", "8j", 0.1321, 0.1974, 0.76]], "relaxed_in": "r²SCAN+U+rVV10 (U = 1 eV on Cr)", "starting_structure": "a calculated one from the Alexandria database"}, "values": {"is_altermagnet": false, "largest_spin_moment_within_a_sphere_μB": 3.16}, "ground_state": {"method": "r²SCAN+U+rVV10", "program": "dft", "energy_above_hull_meV_per_atom": 38, "magnetic_order": "antiferromagnetic", "kind_of_order_is_decided_in_this_method": false}, "notes_on_the_results": {"notes": ["In the calculated order, spins are opposed in all of the Cr–Cr pairs at 4.85 Å and in all at 5.53 Å. The real crystal's pattern can be another.", "It isn't an altermagnet, since a translation takes one spin's atoms to the other's, which makes the two spins' bands the same at every k-point. None of the orders that were searched is one.", "The remaining notes are on the crystal's structure and ground state.", "The crystal lies 38 meV per atom above another structure of this formula, one from our own calculations in space group C2/m too but with its atoms arranged differently.", "The magnetic order is undecided, since the lowest states are too close to rank with confidence.", "The gap depends on the order: in r²SCAN+U+rVV10 and on the same k-points, another state, with a net moment of 4.0 μB per formula unit, has a gap that is 0.05 eV narrower."]}}